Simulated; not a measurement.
{"material": "HfO2 with La on 6.25% of the cation sites and compensating vacancies on 1.56% of the O sites, as a (001) film at -1% biaxial strain", "wanted": "its permittivity, stiffness and piezoelectric constants", "series": ["Fluorite oxides with 2 La on cation sites and 1 anion vacancy, in a cell of 32 formula units, as a (001) film at -1% strain: the host changes", "HfO2 with 2 X on cation sites and 1 anion vacancy, in a cell of 32 formula units, as a (001) film at -1% strain: the element X changes", "HfO2 with 2 La on cation sites and 1 anion vacancy, in a cell of 32 formula units, as a (001) film: the strain changes"], "method": "Plane-wave PAW DFT in our DFT code, at 0 K, in a neutral periodic cell of 32 formula units, Hf30La2O63, with a smooth cutoff centred at 570 eV (510 in HSE06). Structures were searched with the learned potential PET-MAD, and relaxed on the forces of r²SCAN+rVV10. The cations are in one fixed quasi-random arrangement. Vacancies and guest anions are on the lowest sites that a search of each stress-free phase found. The search for the tetragonal phase leans against forms in which Hf and Zr lose their eighth bond, so such a form can lie lower. The film is a bulk cell with no surfaces, whose plane is held at this strain from the same composition's stress-free polar phase (positive is tensile). It can stretch and shear out of that plane. The other phases are clamped to that plane, each in the lowest of the orientations that fit it best. One that wasn't found may last in an orientation that fits less well. Values in r²SCAN, PBEsol and LDA are each relaxed again in that functional, on its own lattice. Gaps are between the last filled and the first empty level on four k-points that include Γ, after a search for lower electronic states, and HSE06's are on the r²SCAN+rVV10 structures. Optical permittivities and Born charges are by perturbation theory, on k-points that our DFT code refines. The ions' harmonic response, the stiffness and the Berry phases are by finite differences on the k-point (¼, ¼, ¼).", "definitions": "Permittivities are relative and at fixed strain, stiffnesses are at fixed field, and piezoelectric constants are the proper ones. All are those of one domain, with no part from moving walls, hopping defects or a change of phase. Axes 1, 2 and 3 are x, y and z, which lie along or near each cell's a, b and c. In the polar phase a is the long axis, and c points along the polarisation as counted from the fluorite structure. The tetragonal phase has a cell like the fluorite's, and its fourfold axis is that of its largest shift, which is usually a. d33f is along the normal of the film, with the plane across it clamped. A mean is a third of the trace. Stiffnesses are the slopes of the stress in the strained state, and C13 is that of σ3. The effective polar frequency is that at which one vibration with all the Born charges' strength would give the ions' part of the permittivity. The shifts are means along axis 3, for a field or a strain along it, and linearity is tested only there. Coordinations are Hoppe's effective ones.", "known_errors": ["Mean errors of r²SCAN+rVV10 against measurements at room temperature, with marks that were set beforehand: monoclinic and polar fluorites' static permittivity, 17% on 4 values (mark 25%); bulk yttria-stabilised zirconia's static permittivity, 21% on 4 values (mark 20%) and 44% on 1 change with doping, which misses; doped tetragonal and cubic films' static permittivity, 41% on 6 values (mark 25%), which misses; yttria-stabilised zirconia's optical permittivity, 9% on 1 value (mark 10%).", "For HfO2 and its alloys alone, the sizes were off by these amounts: static permittivity −31 to +145% (8 values).", "For ZrO2 and its alloys alone, the sizes were off by these amounts: static permittivity −11 to +27% (6 values); optical permittivity +9% (1 value).", "Laboratories differ by up to about half on these permittivities. Stiffnesses, piezoelectric constants, strained films and uncompensated vacancies weren't checked against measurements.", "Against denser k-meshes, in one or two doped cells, the semilocal permittivities, stiffnesses and e33 moved by 0.2% at most, and the shears' e by under 2%, but the one k-point splits tetragonal HfO2's two equal principal values by up to 6%.", "In 16 polar cells VASP, along our DFT code's patterns of shifts, differed on average by 2.9% in the ions' part of ε33, 3.7% in e33 and 0.6% in C33.", "In 3 doped hafnias, the standard deviation between two or three quasi-random arrangements was 0 to 2% in the monoclinic phase's mean static permittivity, 1 to 5% in the polar one's, 18 to 39% in the tetragonal one's and 7 to 43% in e33.", "In 5 doped zirconias, the standard deviation between two or three quasi-random arrangements was 0 to 1% in the monoclinic phase's mean static permittivity, 1 to 10% in the polar one's, 2 to 7% in the tetragonal one's and 3 to 32% in e33."], "doubts": ["Some of these results are doubtful; see the notes after them."], "phases": {"polar orthorhombic (Pca2₁)": {"mean_static_permittivity": {"r²SCAN+rVV10": 21.2, "r²SCAN": 21.8, "PBEsol": 22.5, "LDA": 21.4}, "static_permittivity_normal_to_the_film": {"r²SCAN+rVV10": 22.7, "r²SCAN": 23.2, "PBEsol": 23.6, "LDA": 22.4}, "static_permittivity_11_22_33": {"r²SCAN+rVV10": [19.0, 22.0, 22.7], "r²SCAN": [19.6, 22.7, 23.2], "PBEsol": [20.1, 23.7, 23.6], "LDA": [19.2, 22.7, 22.4]}, "mean_optical_permittivity": {"r²SCAN+rVV10": 4.72, "r²SCAN": 4.69, "PBEsol": 5.12, "LDA": 5.15}, "e33_C_per_m2": {"r²SCAN+rVV10": -1.18, "r²SCAN": -1.04, "PBEsol": -1.14, "LDA": -1.31}, "e31_C_per_m2": {"r²SCAN+rVV10": -1.23, "r²SCAN": -1.42, "PBEsol": -1.18, "LDA": -0.97}, "e32_C_per_m2": {"r²SCAN+rVV10": -1.5, "r²SCAN": -1.47, "PBEsol": -1.42, "LDA": -1.4}, "e15_C_per_m2": {"r²SCAN+rVV10": -0.17, "r²SCAN": -0.23, "PBEsol": -0.15, "LDA": -0.08}, "e24_C_per_m2": {"r²SCAN+rVV10": 0.66, "r²SCAN": 0.64, "PBEsol": 0.69, "LDA": 0.73}, "d33f_pm_per_V": {"r²SCAN+rVV10": -3.08, "r²SCAN": -2.71, "PBEsol": -3.08, "LDA": -3.42}, "C11_C22_C33_GPa": {"r²SCAN+rVV10": [405, 380, 394], "r²SCAN": [388, 380, 396], "PBEsol": [387, 366, 379], "LDA": [418, 382, 394]}, "C23_C13_C12_GPa": {"r²SCAN+rVV10": [137, 129, 165], "r²SCAN": [136, 121, 157], "PBEsol": [133, 126, 160], "LDA": [142, 142, 177]}, "C44_C55_C66_GPa": {"r²SCAN+rVV10": [94, 91, 129], "r²SCAN": [93, 86, 124], "PBEsol": [87, 85, 121], "LDA": [92, 93, 130]}, "gap_eV": {"r²SCAN+rVV10": 4.01, "r²SCAN": 4.06, "PBEsol": 3.52, "LDA": 3.5, "HSE06": 5.08}, "lattice_constants_A": {"r²SCAN+rVV10": [5.211, 4.993, 5.124], "r²SCAN": [5.228, 5.006, 5.139], "PBEsol": [5.206, 4.993, 5.123], "LDA": [5.159, 4.953, 5.079]}, "what_explains_them_in_r²SCAN+rVV10": {"angles_deg": [89.8, 89.9, 90.0], "volume_per_cation_site_A3": 33.33, "density_g_per_cm3": 10.339, "by_element": {"La": {"coordination": 6.5, "bond_A": 2.381, "bader_charge_e": 2.13, "mean_born_charge_e": 4.31, "shift_against_O_pm_per_MV_per_cm": 0.89, "shift_against_O_pm_per_percent_of_strain": -1.73}, "Hf": {"coordination": 6.7, "bond_A": 2.122, "bader_charge_e": 2.72, "mean_born_charge_e": 5.18, "shift_against_O_pm_per_MV_per_cm": 0.73, "shift_against_O_pm_per_percent_of_strain": -0.89}, "O": {"coordination": 3.3, "bond_A": 2.126, "bader_charge_e": -1.36, "mean_born_charge_e": -2.6}}, "mean_stress_in_the_plane_GPa": -4.5, "anions'_mean_polar_shift_A": 0.285, "vacancies'_and_guest_anions'_sites": [{"what": "anion vacancy", "bonded_sites": ["Hf", "Hf", "La"], "nearest_dopant_A": 2.0}], "effective_polar_frequency_per_cm": 306, "ions'_part_of_the_permittivity_33": {"linear": 18.0, "between fields of ±1 MV/cm": 18.0}, "with_the_ions_clamped": {"e33_C_per_m2": 0.6, "C33_GPa": 445}, "ions'_part_of_e33_C_per_m2": {"linear": -1.78, "between strains of ±0.5%": -1.79}}}, "tetragonal (P4₂/nmc)": {"orientation": "It has its fourfold axis in the film's plane.", "mean_static_permittivity": {"r²SCAN+rVV10": 27.0, "LDA": 30.3}, "static_permittivity_normal_to_the_film": {"r²SCAN+rVV10": 33.7, "LDA": 36.8}, "static_permittivity's_principal_values": {"r²SCAN+rVV10": [22.1, 25.0, 33.9], "LDA": [23.4, 28.0, 39.6]}, "mean_optical_permittivity": {"r²SCAN+rVV10": 4.69, "LDA": 5.13}, "gap_eV": {"r²SCAN+rVV10": 4.65, "LDA": 4.09, "HSE06": 5.81}, "lattice_constants_A": {"r²SCAN+rVV10": [5.211, 4.993, 5.15], "LDA": [5.159, 4.953, 5.095]}, "share_of_Hf_and_Zr_with_eight_bonds_of_those_that_vacancies_allow": {"r²SCAN+rVV10": 0.23, "LDA": 0.3}, "no_value": {"r²SCAN": "It distorted past our own limits for counting it as that phase. It ended 0.37 Å rms from the pure tetragonal phase, with 6 atoms over 0.7 Å from its sites, and 37% of the way to the monoclinic phase.", "PBEsol": "It distorted past our own limits for counting it as that phase. It ended 0.36 Å rms from the pure tetragonal phase, with 5 atoms over 0.7 Å from its sites, and 34% of the way to the monoclinic phase."}, "what_explains_them_in_r²SCAN+rVV10": {"angles_deg": [89.4, 92.8, 90.0], "volume_per_cation_site_A3": 33.45, "density_g_per_cm3": 10.3, "by_element": {"La": {"coordination": 7.6, "bond_A": 2.43, "bader_charge_e": 2.15, "mean_born_charge_e": 4.23, "shift_against_O_pm_per_MV_per_cm": 0.95}, "Hf": {"coordination": 6.6, "bond_A": 2.124, "bader_charge_e": 2.73, "mean_born_charge_e": 5.21, "shift_against_O_pm_per_MV_per_cm": 1.16}, "O": {"coordination": 3.3, "bond_A": 2.132, "bader_charge_e": -1.37, "mean_born_charge_e": -2.61}}, "mean_stress_in_the_plane_GPa": -5.0, "anions'_mean_tetragonal_shift_along_a_b_c_A": [0.27, 0.01, 0.05], "vacancies'_and_guest_anions'_sites": [{"what": "anion vacancy", "bonded_sites": ["Hf", "Hf", "Hf", "Hf"], "nearest_dopant_A": 4.2}], "effective_polar_frequency_per_cm": 262, "ions'_part_of_the_permittivity_33": {"linear": 28.8, "between fields of ±1 MV/cm": 29.2}}}, "monoclinic (P2₁/c)": {"orientation": "It has its long axis (when stress-free) along the film's normal and its twofold axis in the film's plane.", "mean_static_permittivity": {"r²SCAN+rVV10": 17.6, "r²SCAN": 18.1, "PBEsol": 18.5, "LDA": 17.7}, "static_permittivity_normal_to_the_film": {"r²SCAN+rVV10": 15.5, "r²SCAN": 15.8, "PBEsol": 16.0, "LDA": 15.2}, "static_permittivity's_principal_values": {"r²SCAN+rVV10": [15.0, 18.6, 19.2], "r²SCAN": [15.4, 19.2, 19.7], "PBEsol": [15.7, 19.6, 20.3], "LDA": [14.9, 18.6, 19.5]}, "mean_optical_permittivity": {"r²SCAN+rVV10": 4.61, "r²SCAN": 4.57, "PBEsol": 4.98, "LDA": 5.02}, "gap_eV": {"r²SCAN+rVV10": 4.13, "r²SCAN": 4.17, "PBEsol": 3.62, "LDA": 3.58, "HSE06": 5.19}, "lattice_constants_A": {"r²SCAN+rVV10": [5.211, 4.993, 5.3], "r²SCAN": [5.228, 5.006, 5.336], "PBEsol": [5.206, 4.993, 5.318], "LDA": [5.159, 4.953, 5.26]}, "what_explains_them_in_r²SCAN+rVV10": {"angles_deg": [97.8, 90.1, 90.0], "volume_per_cation_site_A3": 34.15, "density_g_per_cm3": 10.09, "by_element": {"La": {"coordination": 6.0, "bond_A": 2.349, "bader_charge_e": 2.13, "mean_born_charge_e": 4.32, "shift_against_O_pm_per_MV_per_cm": 0.66}, "Hf": {"coordination": 6.6, "bond_A": 2.117, "bader_charge_e": 2.71, "mean_born_charge_e": 5.12, "shift_against_O_pm_per_MV_per_cm": 0.44}, "O": {"coordination": 3.3, "bond_A": 2.122, "bader_charge_e": -1.36, "mean_born_charge_e": -2.58}}, "mean_stress_in_the_plane_GPa": -5.0, "vacancies'_and_guest_anions'_sites": [{"what": "anion vacancy", "bonded_sites": ["Hf", "Hf", "La"], "nearest_dopant_A": 2.0}], "effective_polar_frequency_per_cm": 341, "ions'_part_of_the_permittivity_33": {"linear": 11.0, "between fields of ±1 MV/cm": 11.0}}}}, "changes": {"from": "HfO2 with La on 6.25% of the cation sites and compensating vacancies on 1.56% of the O sites, as a (001) film at 0% biaxial strain", "the polar phase's static permittivity normal to the film": {"r²SCAN+rVV10": -0.3, "r²SCAN": -0.6, "PBEsol": -0.4, "LDA": -0.2, "methods_agree_on_the_sign": "too close to tell"}, "the polar phase's e33, in C/m²": {"r²SCAN+rVV10": 0.27, "r²SCAN": 0.31, "PBEsol": 0.25, "LDA": 0.22, "methods_agree_on_the_sign": "yes"}, "the polar phase's d33 with its plane clamped, in pm/V": {"r²SCAN+rVV10": 0.84, "r²SCAN": 0.92, "PBEsol": 0.83, "LDA": 0.73, "methods_agree_on_the_sign": "yes"}, "the monoclinic phase's static permittivity normal to the film, with its long axis (when stress-free) along the film's normal and its twofold axis in the film's plane": {"r²SCAN+rVV10": -0.1, "r²SCAN": -0.2, "PBEsol": -0.2, "LDA": -0.1, "methods_agree_on_the_sign": "too close to tell"}}, "r²SCAN+rVV10_structure_of_the_polar_phase": {"cell_A": [[10.422, 0.0, 0.0], [0.0, 9.986, 0.0], [0.012, 0.044, 10.249]], "fractional_positions": {"La": "0.9918 0.0014 0.9920; 0.7522 0.5114 0.7515", "Hf": "0.9837 0.9900 0.5013; 0.0216 0.7522 0.7453; 0.0199 0.7574 0.2482; 0.9870 0.4872 0.9998; 0.9839 0.4880 0.4973; 0.0134 0.2606 0.7475; 0.0189 0.2628 0.2556; 0.7632 0.9820 0.7422; 0.7678 0.9942 0.2554; 0.7383 0.7670 0.0182; 0.7350 0.7611 0.4919; 0.7679 0.4894 0.2507; 0.7327 0.2582 0.0038; 0.7340 0.2560 0.5002; 0.4841 0.9913 0.9978; 0.4817 0.9930 0.4965; 0.4972 0.7644 0.7405; 0.5151 0.7590 0.2475; 0.4863 0.4878 0.0056; 0.4861 0.4865 0.5036; 0.5165 0.2518 0.7522; 0.5176 0.2583 0.2519; 0.2602 0.9912 0.7497; 0.2667 0.9915 0.2488; 0.2367 0.7537 0.9991; 0.2323 0.7574 0.4961; 0.2692 0.4841 0.7497; 0.2698 0.4906 0.2538; 0.2349 0.2637 0.0057; 0.2342 0.2570 0.5005", "O": "0.8546 0.8324 0.8649; 0.8810 0.8442 0.6218; 0.8716 0.8539 0.3757; 0.8745 0.8456 0.1348; 0.9514 0.5821 0.8162; 0.8214 0.5902 0.5410; 0.9392 0.5835 0.3061; 0.8098 0.5824 0.0461; 0.8763 0.3352 0.8822; 0.8820 0.3517 0.6216; 0.8677 0.3534 0.3760; 0.8829 0.3580 0.1296; 0.9292 0.0805 0.7798; 0.8079 0.0773 0.5560; 0.9360 0.0901 0.3200; 0.8058 0.0952 0.0842; 0.6154 0.8600 0.8728; 0.6251 0.8897 0.6230; 0.6156 0.8933 0.3747; 0.6300 0.9024 0.1270; 0.5827 0.6474 0.5898; 0.6872 0.6648 0.3108; 0.5709 0.6583 0.0703; 0.6108 0.3791 0.8835; 0.6253 0.3811 0.6217; 0.6211 0.3977 0.3757; 0.6324 0.3948 0.1288; 0.6783 0.1414 0.8300; 0.5667 0.1526 0.5739; 0.6806 0.1607 0.3235; 0.5594 0.1612 0.0724; 0.3649 0.8546 0.8718; 0.3763 0.8560 0.6186; 0.3667 0.8536 0.3712; 0.3876 0.8539 0.1204; 0.4608 0.5865 0.8229; 0.3264 0.5934 0.5755; 0.4375 0.5908 0.3256; 0.3220 0.5888 0.0731; 0.3684 0.3542 0.8759; 0.3825 0.3506 0.6266; 0.3715 0.3543 0.3784; 0.3818 0.3529 0.1289; 0.4303 0.0836 0.8174; 0.3153 0.0893 0.5714; 0.4338 0.0893 0.3205; 0.3159 0.0860 0.0667; 0.1258 0.8784 0.8630; 0.1315 0.8943 0.6199; 0.1177 0.8953 0.3744; 0.1446 0.8826 0.1305; 0.1978 0.6533 0.8173; 0.0714 0.6557 0.5672; 0.1858 0.6583 0.3209; 0.0646 0.6621 0.0634; 0.1226 0.3920 0.8772; 0.1345 0.3939 0.6281; 0.1222 0.3964 0.3779; 0.1353 0.4076 0.1288; 0.1729 0.1506 0.8324; 0.0660 0.1625 0.5644; 0.1875 0.1607 0.3227; 0.0763 0.1789 0.0866"}}, "notes_on_the_results": {"doubts": ["In every method the tetragonal cell has distorted with the cell's own period, and only 23 to 30% of the Hf and Zr that could have eight bonds keep them. That can halve its permittivity."]}, "run_times": ["one phase's search with PET-MAD, and its r²SCAN+rVV10 relaxations in our DFT code, 3 runs (95 atoms): 858 to 1,391 s each on 4 vCPUs (AMD EPYC).", "one phase's search with PET-MAD, and its r²SCAN+rVV10 relaxations in our DFT code, 3 runs (95 atoms): 836 to 1,743 s each on 8 vCPUs (AMD EPYC).", "one phase's r²SCAN+rVV10 relaxations in our DFT code as a clamped film, with starts and steps from PET-MAD, 3 runs (95 atoms): 289 to 720 s each on 8 vCPUs (AMD EPYC, Intel Xeon).", "r²SCAN+rVV10 relaxations and responses to fields and strains, for 3 phases, in our DFT code (95 atoms): 4,455 s on 16 vCPUs (AMD EPYC).", "the phases relaxed again in r²SCAN, in our DFT code, with steps from PET-MAD (95 atoms): 599 s on 8 vCPUs (Intel Xeon).", "r²SCAN relaxations and responses to fields and strains, for 2 phases, in our DFT code (95 atoms): 1,346 s on 16 vCPUs (AMD EPYC).", "the phases relaxed again in PBEsol, in our DFT code, with steps from PET-MAD (95 atoms): 425 s on 8 vCPUs (Intel Xeon).", "PBEsol relaxations and responses to fields and strains, for 2 phases, in our DFT code (95 atoms): 2,769 s on 16 vCPUs (Intel Xeon).", "the phases relaxed again in LDA, in our DFT code, with steps from PET-MAD (95 atoms): 1,048 s on 8 vCPUs (Intel Xeon).", "LDA relaxations and responses to fields and strains, for 3 phases, in our DFT code (95 atoms): 1,638 s on 16 vCPUs (AMD EPYC).", "HSE06 single points in our DFT code, with a search for lower electronic states (95 atoms): 32 s on one H100."]}